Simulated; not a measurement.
{"formula": "BiInS3", "space_group": "Pnma", "property": "point defect", "of": {"defect": "In on Bi's site"}, "method": {"name": "r²SCAN+rVV10 supercell at one k-point, searched from several starting structures in PBEsol, corrected for its size, and set against HSE06's band edges", "program": "VASP 6.6.1, with our DFT code for the band edges and the permittivity, and pydefect 0.10.1 for the correction", "known_error": "This sort of defect wasn't checked systematically, but donors' levels deeper than 0.1 eV were 0.4 eV from measured ones on average, and anion vacancies' 0.6 eV; formation energies were 0.5 eV off for Schottky and Frenkel pairs, nearly all in halides, and a like calculation of neutral oxygen vacancies was 0.8 eV off."}, "notes": ["Charges from +2 to −2 were calculated, in a supercell of 60 atoms whose images lie 10.1 Å apart. There, at one mean-value k-point, away from Γ, VASP relaxed 13 defect structures with PBEsol, and then, with r²SCAN+rVV10, the best at each charge that the defect held. A relaxation stops, often at its first step in the second functional, once it is predicted to gain under 4 meV more in the first or 8 meV in the second, and that gain is counted. One that runs out of steps may have up to 50 meV left. The size correction (after Kumagai and Oba) uses a static permittivity of 18 to 35 by axis.", "The remaining notes are on the crystal's structure and ground state.", "Without spin–orbit coupling, the gap in r²SCAN+rVV10 of a compound of Pb, Bi or Po can be far wider than the real one, as it is in PbTe and Bi₂Te₃.", "With spin–orbit coupling a gap in r²SCAN+rVV10 is usually too narrow, so it needn't be nearer the real one than the gap without."], "caution": "Some of these results are doubtful; see the notes after them.", "values": {"host_band_gap_eV": 2.17, "stable_charges": [2, 0, -1, -2], "further_charges_may_be_stable": true, "transition_levels": [{"charges": "+2/0", "above_valence_band_eV": 0.09, "below_conduction_band_eV": 2.08}, {"charges": "0/-1", "above_valence_band_eV": 2.04, "below_conduction_band_eV": 0.14}, {"charges": "-1/-2", "above_valence_band_eV": 2.11, "below_conduction_band_eV": 0.06}], "formation_energy_with_fermi_level_at_valence_band_top_eV": {"+2": 0.45, "+1": 0.64, "0": 0.64, "-1": 2.67, "-2": 4.78}, "formation_energy_with_fermi_level_in_mid_gap_eV": 0.64, "growth_for_these_energies": {"favours_the_defect": "most", "chemical_potentials_from_elements_at_0_K_eV": {"In": -0.76, "Bi": -0.02}, "in_equilibrium_with": ["solid In₂S₃ from the Materials Project"]}, "opposite_growth": {"chemical_potentials_from_elements_at_0_K_eV": {"In": -1.98, "Bi": -1.13}, "in_equilibrium_with": ["solid Bi₂S₃ from the Materials Project"], "adds_to_formation_energy_eV": 0.1}, "unpaired_electrons": {"+2": 0, "0": 0, "-1": 1, "-2": 0}, "capture_of_a_carrier": {"charge_before": 2, "captures": "electron", "zero_phonon_line_eV": 1.98, "relaxation_energy_eV": 2.11, "mean_phonon_energy_meV": 13, "huang_rhys_factor": 158.4, "classical_barrier_to_nonradiative_capture_eV": 0.0, "emission_peak_if_radiative_eV": null, "emission_width_at_300_K_eV": null}}, "structure": {"cell": {"a": 9.333, "b": 3.903, "c": 13.11}, "sites": [["Bi", "4c", 0.0166, 0.25, 0.155], ["In", "4c", 0.1571, 0.25, 0.5428], ["S", "4c", 0.1605, 0.25, 0.9776], ["S", "4c", 0.3053, 0.25, 0.7095], ["S", "4c", 0.4965, 0.25, 0.1153]], "relaxed_in": "r²SCAN+rVV10", "starting_structure": "a calculated one from the Alexandria database"}, "ground_state": {"method": "r²SCAN+rVV10", "program": "our DFT code", "energy_above_hull_meV_per_atom": 0, "magnetic_order": "none"}, "notes_on_the_results": {"notes": ["Aligned by the mean electrostatic potential, HSE06's valence-band top lies 0.31 eV below r²SCAN+rVV10's, and its conduction-band bottom 0.15 eV above r²SCAN+rVV10's, whose gap is 1.72 eV with the supercell's settings. These values leave out spin–orbit coupling, which narrows the ground state's gap by 0.32 eV. Unless it is said below, a deep level stays put while those edges move, so its depth changes by that edge's shift.", "The level (+2/0) takes more than one electron at once, but there the charge +1 lies 0.10 eV higher, so near that a negative U isn't shown.", "At a charge of −2, it has 6 S at 2.89 to 3.14 Å, where Bi had 6 S at 2.66 to 3.09 Å. At a charge of −1, with one unpaired electron and 47% of the atoms' spin on one In, it has 6 S at 2.66 to 3.08 Å, where Bi had 6 S at 2.66 to 3.09 Å. At a charge of 0, it has 5 S at 2.51 to 2.70 Å, where Bi had 6 S at 2.66 to 3.09 Å (of which 1 S is now 3.61 Å away), and lies 0.6 Å off the site. At a charge of +2, it has 5 S at 2.48 to 2.64 Å, where Bi had 6 S at 2.66 to 3.09 Å (of which 1 S is now 4.05 Å away), and lies 0.9 Å off the site, and 2 S atoms have moved 0.9 Å towards the defect's site.", "At a charge of +2 the defect can capture an electron from the conduction-band bottom, which frees 1.98 eV. The atoms then move, by 11.7 amu^½ Å in mass-weighted distance, and give 2.11 eV to phonons, which is more than that, so it gives off no light. Of that relaxation, 0.12 eV is the correction for the cell's size, mostly for the ions' polarisation beyond it. The motion and its forces are only those within the cell. By the forces that set off that motion, the phonons' mean energy is 13 meV, and so the Huang–Rhys factor is 158. The two states' parabolas cross 0.00 eV up, which is the classical barrier to capture without light. Any error in HSE06's gap passes into these energies. This capture is at the level (+2/+1), 0.19 eV above the valence-band top and 1.98 eV below the conduction-band bottom. That isn't among the levels above, since the state at a charge of +1 misses being stable by 0.10 eV where it comes nearest. In that state, with one unpaired electron and 36% of the atoms' spin on one S, it has 5 S at 2.50 to 2.66 Å, where Bi had 6 S at 2.66 to 3.09 Å (of which 1 S is now 3.75 Å away), and lies 0.7 Å off the site. Stiff modes rule the phonons' mean energy, so the Huang–Rhys factor is a lower bound. In our tests in GaN, this method's emission peaks were 0.15 to 0.9 eV too low.", "That near the valence-band top, and at so high a charge, (+2/0) may not lie in the gap at all, given the error of the correction for the cell's size. That near the conduction-band bottom, and at so high a charge, (−1/−2) may not lie in the gap at all, given the error of the correction for the cell's size.", "The level (+2/0) lies inside r²SCAN's own valence band, and would leave the gap if it moved with that edge to HSE06's. The level (0/−1) lies inside r²SCAN's own conduction band, and would leave the gap if it moved with that edge to HSE06's. The level (−1/−2) lies inside r²SCAN's own conduction band, and would leave the gap if it moved with that edge to HSE06's. The charge −1 is stable by only 0.04 eV, which is within this method's error, so it may not be stable at all. This In has no valence electron left to give once the defect's charge is 0, so at +2 the further holes are on the host's atoms, some of which may have formed a new bond. Only the nearest neighbours are listed, so longer bonds may be left out.", "The remaining notes are on the crystal's structure and ground state.", "Learned potentials relaxed some other structures of this formula and put them higher, and DFT didn't calculate them, so one may still be lower."]}, "run_times": {"this_property": ["Our DFT code, r²SCAN single point, 2 runs (20 atoms): 10 s (20 k-points) and 20 s (84 k-points) on 4 vCPUs (AMD EPYC).", "Our DFT code, r²SCAN single point with band energies, 2 runs (20 atoms, 20 k-points): 10 s (bands at 32 k-points) and 13 s (bands at 67 k-points) on 16 vCPUs (AMD EPYC).", "Our DFT code, r²SCAN single point with band energies, 3 runs (20 atoms): from 15 s (20 k-points, bands at 10 k-points) to 16 s (20 k-points, bands at 17 k-points) on 4 vCPUs (AMD EPYC), summing to 46 s.", "Our DFT code, HSE06 single point with band energies (20 atoms, 24 k-points, bands at 3 k-points): 90 s on 32 vCPUs (AMD EPYC).", "Our DFT code, r²SCAN DFPT Γ-point phonons, permittivity and Born charges with their ground state (20 atoms, 36 k-points, further k-points of its own for the field's response): 70 s on 16 vCPUs (AMD EPYC).", "pydefect, finite-size charge corrections, 20 runs: 2 to 3 s each on 4 vCPUs (AMD EPYC), summing to 45 s.", "Its runs, timed or not, include those on the perfect crystal, and any on an element, but not those behind its hull of competing phases."]}}